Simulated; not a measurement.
{"formula": "Mg2RhP", "space_group": "Amm2", "property": "relaxed structure and formation energy", "method": {"name": "r²SCAN", "program": "dft", "known_error": "On compounds other than oxides and halides in our tests, it missed measured formation enthalpies by 0.06 eV per atom and volumes by 1.6% on average. Its competing phases and elements may have used any of our builds. Put on one zero, their energies agreed within 0.13 meV per atom in nine of ten, but about one magnetic run in fifty ended in another state."}, "notes": ["A learned potential took the relaxation's first steps, and DFT finished it. No distortion of lower symmetry was looked for, except any that an order of spins or orbitals brings, so the crystal may be unstable against one.", "The hull is built from a list of measured and predicted phases of these elements, in the same method. Most of those were relaxed by a learned potential and then loosely by DFT, which in a few left the potential's cell as it was.", "In our tests the cohesive energies of 22 transition metals missed by 0.4 eV per atom on average, and a compound carries its elements' errors in proportion.", "The states at the Fermi level are averaged over about 0.1 eV.", "A label such as Mg1 counts that element's sites, in the structure's order.", "The formation energy is relative to hcp Mg, fcc Rh and black P (measured enthalpies usually start from red P or else from white P, which lies higher).", "Our list of phases has no other structure of this formula, so none was compared."], "structure": {"cell": {"a": 3.349, "b": 4.087, "c": 9.959}, "sites": [["Mg", "2a", 0, 0, 0], ["Mg", "2b", 0.5, 0, 0.2991], ["Rh", "2a", 0, 0, 0.7195], ["P", "2b", 0.5, 0, 0.5674]], "relaxed_in": "r²SCAN", "before_relaxation": {"source": "a calculated one from the Alexandria database", "space_group": "Amm2", "cell": {"a": 3.522, "b": 4.043, "c": 9.8}, "sites": [["Mg", "2a", 0, 0, 0], ["Mg", "2b", 0.5, 0, 0.2945], ["Rh", "2a", 0, 0, 0.7147], ["P", "2b", 0.5, 0, 0.5687]]}}, "values": {"formation_energy_eV_per_atom": -0.62, "energy_above_hull_meV_per_atom": 114, "cohesive_energy_eV_per_atom": 3.68, "band_gap_eV": 0.0, "states_at_fermi_level_per_eV_per_atom": 0.26, "unenhanced_sommerfeld_coefficient_mJ_per_K2_per_mol_of_atoms": 0.61, "density_g_per_cm3": 4.45, "volume_Å3_per_atom": 17.04, "magnetic_order": "none", "dimensions_of_bonding": 3, "is_polar": true, "nearest_neighbours_Å": {"Rh–P": 2.26, "Mg–P": 2.67}, "neighbours": {"Mg1": "4 P at 2.73 Å and 1 Rh at 2.79 Å [MgP₄, all to one side, with angles of 76, 97 and 151°]", "Mg2": "3 P (1 at 2.67 and 2 at 3.08 Å) and 4 Rh at 2.76 Å", "Rh": "2 P at 2.26 Å (96° apart) and 5 Mg (4 at 2.76 and 1 at 2.79 Å)", "P": "2 Rh at 2.26 Å (96° apart) and 7 Mg (1 at 2.67, 4 at 2.73 and 2 at 3.08 Å)"}, "shortest_distances_of_other_pairs_Å": {"Mg–Mg": 3.31, "Rh–Rh": 3.35}, "lowest_mixture_of_other_formulas": [{"formula": "Mg4Rh4P3", "space_group": "C2/c", "share_of_atoms": 0.485, "formation_energy_eV_per_atom": -0.817, "structure_is_from": "our own calculations"}, {"formula": "Mg3P2", "space_group": "Ia-3", "share_of_atoms": 0.294, "formation_energy_eV_per_atom": -0.824, "structure_is_from": "the Materials Project"}, {"formula": "Mg2Rh", "space_group": "I4/mmm", "share_of_atoms": 0.221, "formation_energy_eV_per_atom": -0.429, "structure_is_from": "the Materials Project"}], "energy_above_that_mixture_meV_per_atom": 114}, "notes_on_the_results": {"notes": ["Through its 4 P, Mg1 shares edges with 6 Mg, and corners with 12 Mg (Mg–P–Mg 76 to 151°). Through its 3 P, Mg2 shares edges with 2 Mg, and corners with 14 Mg (Mg–P–Mg 76 to 138°). That count leaves out Rh.", "No lower state came from starting with parallel or opposed spins."]}, "run_times": {"relaxation_and_ground_state": ["The learned potential PET-MAD, first guess at the structure, which DFT may not use (4 atoms): 11 s on 4 vCPUs (Intel Xeon).", "r²SCAN single point, 10 runs: from 6 s (4 atoms, 480 k-points, light settings) to 25 s (8 atoms, 252 k-points, spin-polarised, light settings) on 4 vCPUs (Intel Xeon), summing to 2.5 min.", "r²SCAN single point (8 atoms, 288 k-points, spin-polarised, light settings): 9 s on 16 vCPUs (Intel Xeon).", "r²SCAN relaxation (4 atoms, 540 k-points, 6 steps): 12 s on 4 vCPUs (Intel Xeon).", "r²SCAN relaxation (4 atoms, 3,072 k-points, 7 steps): 28 s on 16 vCPUs (Intel Xeon).", "r²SCAN single point with band energies (4 atoms, 648 k-points, bands at 486 k-points): 30 s on 4 vCPUs (Intel Xeon).", "Together these used 23 vCPU-minutes."]}}